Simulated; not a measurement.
{"formula": "BaZn3Sn4O12", "space_group": "Im-3", "property": "point defect", "of": {"defect": "K on Ba's site"}, "method": {"name": "HSE06 supercell at one k-point, with the atoms held where r²SCAN left them after a search in PBEsol, and corrected for its size", "program": "VASP 6.6.1, with our DFT code for the band gap and the permittivities, and pydefect 0.10.1 for the correction", "known_error": "Only two deep acceptors' levels were checked, which were 0.06 and 0.13 eV deeper than measured; it binds localised holes less deeply than our study in r²SCAN, by up to 2 eV in the widest gaps."}, "notes": ["Charges from +1 to −1 were calculated, in a supercell of 80 atoms whose images lie 11.0 Å apart. There, at one mean-value k-point, away from Γ, VASP relaxed nine defect structures with PBEsol, and then, with r²SCAN, the best at each charge that the defect held. A relaxation stops, often at its first step in the second functional, once it is predicted to gain under 4 meV more in the first or 8 meV in the second, and that gain is counted. One that runs out of steps may have up to 50 meV left. The size correction (after Kumagai and Oba) uses a static permittivity of 22.", "VASP then ran HSE06 on three of the defect's structures and on the perfect cell, with the atoms held. Those are the states that were stable in r²SCAN or might become so, and the hybrid hasn't tested any other charge. The valence-band top is the perfect cell's highest level, moved by r²SCAN's step from its k-point to the true top, and the gap of 3.0 eV is HSE06's by our DFT code. These values leave out spin–orbit coupling, which hardly changes the ground state's gap.", "This K has no valence electron left to give once the defect's charge is −1, so at +1 the further holes are on the host's atoms. Only the nearest neighbours are listed, so longer bonds may be left out.", "The remaining notes are on the crystal's structure and ground state.", "The gap of an oxide of Zn, Cd, In or tetravalent Sn in r²SCAN is often half the real one."], "caution": "Some of these results are doubtful; see the notes after them.", "values": {"host_band_gap_eV": 2.95, "stable_charges": null, "transition_levels": [{"charges": "+1/-1", "above_valence_band_eV": null, "below_conduction_band_eV": null}]}, "structure": {"cell": {"a": 7.794}, "sites": [["Ba", "2a", 0, 0, 0], ["Zn", "6b", 0, 0.5, 0.5], ["Sn", "8c", 0.25, 0.25, 0.25], ["O", "24g", 0, 0.1814, 0.3104]], "relaxed_in": "r²SCAN", "starting_structure": "a calculated one from the Alexandria database"}, "ground_state": {"method": "r²SCAN", "program": "our DFT code", "energy_above_hull_meV_per_atom": 79, "magnetic_order": "none"}, "notes_on_the_results": {"notes": ["As the Fermi level rises through the gap, the defect's charge seems to go from +1 to −1. (+1/−1) isn't settled: at a charge of 0, the study in r²SCAN, with self-interaction taken out, traps its hole, and the hybrid binds it less than that study does, and by under 0.6 eV if at all, on a structure from that study. Whatever that state's energy, the charges +1 and −1 cross 0.41 eV above the valence-band top and 2.54 eV below the conduction-band bottom, so the acceptor level is at least that deep. The charge of +1 may not be stable at all, since the state at a charge of 0 may lie lower.", "Counting from the valence-band top, the study from r²SCAN's energies, in the same gap, has (+1/0) unsettled at 0.03 eV; (0/−1) at 0.78 eV. That study's energy at a charge of 0 isn't plain r²SCAN's, whose self-interaction tends to spread a carrier. The trapped hole's energy is taken from its orbital, as calculated in the same structure without that carrier.", "At a charge of −1, it has 12 O at 2.84 Å and 8 Sn at 3.34 Å, where Ba had 12 O at 2.80 Å and 8 Sn at 3.37 Å. At a charge of +1, it has 12 O at 2.59 to 3.02 Å and 8 Sn at 3.24 to 3.47 Å, where Ba had 12 O at 2.80 Å and 8 Sn at 3.37 Å.", "At a charge of +1, HSE06 leaves a force of 1.3 eV/Å, net of any in the perfect cell, on an atom, so that state might gain up to some tenths of an eV by relaxing. With self-interaction taken out, the study in r²SCAN traps a hole 0.78 eV from the valence-band top, at a charge of 0. Methods can differ by half an eV or more on such a carrier, even on one structure.", "These further numbers aren't settled. A state at a charge of 0 isn't counted, since a carrier is bound less than in r²SCAN with its self-interaction taken out. If it is counted, then by HSE06's own states, at +1, 0 and −1, the metastable (0/−1) lies 0.38 eV above the valence-band top. The energy of so spread a hole depends on the cell. At its one k-point, the perfect crystal's highest filled level lies 0.00 eV below the valence-band top, and the hole gains up to 0.14 eV by exchange with itself.", "HSE06 often makes so wide a gap too narrow, by a few tenths of an eV or, in the widest, by over 2 eV, so levels may lie further from one edge or both than is given, and one just inside the true gap may be missed."]}, "run_times": {"this_property": ["Our DFT code, r²SCAN single point (20 atoms, 32 k-points): 7 s on 4 vCPUs (Intel Xeon).", "Our DFT code, HSE06 single point with band energies (20 atoms, 32 k-points, bands at 1 k-point): 53 s on 16 vCPUs (Intel Xeon).", "Our DFT code, r²SCAN single point with band energies (20 atoms, 5×5×5 k-mesh, bands at 4 k-points): 11 s on 4 vCPUs (Intel Xeon).", "Our DFT code, r²SCAN DFPT Γ-point phonons, permittivity and Born charges with their ground state (20 atoms, 4×4×4 k-mesh, further k-points of its own for the field's response): 71 s on 16 vCPUs (Intel Xeon).", "Our DFT code, r²SCAN DFPT Γ-point phonons with their ground state (20 atoms, 256 k-points): 1.7 min on 16 vCPUs (Intel Xeon).", "pydefect, finite-size charge corrections, 14 runs: 1 to 3 s each on 4 vCPUs, summing to 36 s.", "Its runs, timed or not, include those on the perfect crystal, and the semilocal search for the defect's structures."]}}